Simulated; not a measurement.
{"formula": "Ag2WS4", "space_group": "P-42m", "property": "dielectric response", "method": {"name": "r²SCAN perturbation theory for the field, and r²SCAN+rVV10 finite displacements for the vibrations, at 0 K", "program": "dft", "known_error": "In our tests against measurements, in r²SCAN, electronic permittivities under 5, in transition metals' compounds, were typically 10% off (4 crystals), and static ones under 20 were 4% off (85, mostly measured at room temperature)."}, "notes": ["In our tests on crystals that have gaps under 1.5 eV and no Pb or Bi, the electronic permittivity was up to 40% off.", "The indices and the reflectance, at normal incidence, hold well below the gap and above the vibrations, and the polarisability is by Clausius and Mossotti's relation. A single permittivity is a mean over directions, and the single index and the reflectance follow from the mean electronic permittivity. The principal indices are listed lowest first, and the birefringence is their spread.", "Tensors have x along a and y in the plane of a and b, and a Born tensor is that of the atom at its site's listed position, with a row for each direction of the field.", "The listed frequencies are harmonic, at Γ and transverse, with each degenerate set given once. Stability away from Γ wasn't calculated.", "The static permittivity is for a cell that keeps its shape, so it leaves out any part from a piezoelectric strain.", "The values leave out spin–orbit coupling.", "The remaining notes are on the crystal's structure and ground state.", "r²SCAN+rVV10 puts Cu's and Ag's filled d levels too high, so such a compound's gap is typically 0.6 to 1.1 eV too narrow, and can close."], "caution": "Some of these results are doubtful; see the notes after them.", "structure": {"cell": {"a": 5.859, "c": 5.283}, "sites": [["Ag", "2e", 0.5, 0, 0], ["W", "1a", 0, 0, 0], ["S", "4n", 0.2129, 0.2129, 0.2614]], "relaxed_in": "r²SCAN+rVV10", "starting_structure": "a guess, made by putting other elements into another crystal's structure, and relaxing or resizing it with learned potentials"}, "values": {"static_permittivity": 5.34, "electronic_permittivity": 4.98, "ionic_permittivity": 0.36, "refractive_index": 2.23, "principal_refractive_indices": [2.073, 2.307, 2.307], "birefringence": 0.234, "reflectance_below_the_gap": 0.145, "electronic_polarisability_Å3_per_formula_unit": 24.7, "static_permittivity_tensor": [[5.67, 0, 0], [0, 5.67, 0], [0, 0, 4.69]], "electronic_permittivity_tensor": [[5.32, 0, 0], [0, 5.32, 0], [0, 0, 4.3]], "born_charges_e": [{"site": "Ag", "mean": 0.29, "tensor": [[0.06, 0, 0], [0, 0.41, 0], [0, 0, 0.41]]}, {"site": "W", "mean": 2.25, "tensor": [[2.57, 0, 0], [0, 2.57, 0], [0, 0, 1.61]]}, {"site": "S", "mean": -0.71, "tensor": [[-0.76, -0.49, -0.75], [-0.49, -0.76, -0.75], [-0.59, -0.59, -0.61]]}], "infrared_active_frequencies_cm-1": [53, 91, 136, 178, 193, 267, 421, 421], "permittivity_that_each_adds": [0.0, 0.05, 0.01, 0.0, 0.01, 0.01, 0.21, 0.07], "other_optical_frequencies_cm-1": [44, 221, 226, 291, 447], "highest_polar_longitudinal_frequency_cm-1": 433}, "ground_state": {"method": "r²SCAN+rVV10", "program": "dft", "energy_above_hull_meV_per_atom": 128, "magnetic_order": "none"}, "notes_on_the_results": {"notes": ["The least direct gap is only 1.45 eV in r²SCAN+rVV10, whose gaps are usually too narrow, so the electronic permittivity and the figures that grow with it may be too large. In our tests r²SCAN's ε∞ was 7% above measurement in GaAs, but 29% in Cu₂O, whose band edge has d states.", "Of the 0.36 that the ions add to the mean permittivity, 0.21 comes from the vibration at 421 cm⁻¹ (kinetic energy 81% S and 18% W), 0.07 from that at 421 cm⁻¹ (79% S and 21% W) and 0.05 from that at 91 cm⁻¹ (48% Ag and 43% W). The polar vibrations' mean frequency, weighted by what each adds and taken over inverse squares, is 207 cm⁻¹. That leaves out those under 91 cm⁻¹, which together add under 0.01.", "The lowest optical vibration's kinetic energy is 88% Ag and 12% S, and the highest one's 100% S.", "The remaining notes are on the crystal's structure and ground state.", "Another structure of this formula, one built by analogy with a form of Cu₂WS₄, in space group I-42m, lies 21 meV per atom below the crystal."]}, "run_times": {"this_property": ["r²SCAN+rVV10 finite-difference Γ-point phonons with their ground state (7 atoms, 128 k-points): 21 s on 16 vCPUs (AMD EPYC).", "r²SCAN DFPT permittivity and Born charges with their ground state (7 atoms, 128 k-points, further k-points of its own for the field's response): 10 s on 16 vCPUs (AMD EPYC).", "Together these used 8.3 vCPU-minutes."]}}